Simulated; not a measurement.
{"formula": "La8Ni2Ru", "space_group": "C2/m", "property": "plasma frequency and Fermi velocity", "method": {"name": "r²SCAN", "program": "The DFT code and BoltzTraP2 26.3.1", "known_error": "In our tests on 28 metals, its plasma frequencies missed the measured ones by 13% in the median and were mostly too high, most of all in the magnets Fe and FeSn, at 1.7 and 2.6 times the measured."}, "notes": ["BoltzTraP2 interpolated the bands from 3523 irreducible k-points. The sums over the Fermi surface are at 300 K, without spin–orbit coupling. The plasma frequency is Drude's, unscreened. All electrons are taken to have one mean free path λ, which isn't calculated. Correlations that make electrons heavier are left out.", "These are the figures of the magnetic order that is given, and can change much with that order."], "caution": "The crystal's structure or ground state is in some doubt; see the notes after the results.", "values": {"plasma_frequency_eV": 1.79, "rms_fermi_velocity_1e5_m_per_s": 2.0, "resistivity_times_mean_free_path_1e-16_ohm_m2": 34.0, "lowest_plasma_frequency_eV": 1.69, "highest_plasma_frequency_eV": 1.98, "resistivity_times_mean_free_path_along_best_axis_1e-16_ohm_m2": 29.1, "resistivity_times_mean_free_path_along_worst_axis_1e-16_ohm_m2": 39.1, "spin_polarisation_of_current_percent": -4}, "structure": {"cell": {"a": 12.977, "b": 7.423, "c": 7.426, "beta": 91.93}, "sites": [["La", "4i", 0.2082, 0, 0.8918], ["La", "4i", 0.2811, 0, 0.4093], ["La", "8j", 0.0333, 0.2585, 0.2606], ["Ni", "4i", 0.0985, 0, 0.5583], ["Ru", "2a", 0, 0, 0]], "relaxed_in": "r²SCAN", "starting_structure": "a calculated one from the Alexandria database"}, "ground_state": {"method": "r²SCAN", "program": "dft", "energy_above_hull_meV_per_atom": 84, "magnetic_order": "ferromagnetic"}, "notes_on_the_results": {"notes": ["The plasma frequency is 1.98 eV at 22° from c, 1.70 along b and 1.69 at 6° from [101], with a root mean square of 1.79.", "The resistivity times λ is 29.1 × 10⁻¹⁶ Ω m² at 17° from c, 35.4 along b and 39.1 at 17° from the normal to the bc plane, with a harmonic mean of 34.0.", "The mean plasma frequency is 1.24 eV for the majority spin and 1.30 eV for the minority spin, which add in squares. In these sums the two spins have 0.50 and 0.50 states per eV and atom, with root-mean-square velocities of 1.96 and 2.04 × 10⁵ m/s. With one relaxation time, the current's spin polarisation is 4%, in favour of the minority spin.", "The remaining notes are on the crystal's structure and ground state.", "DFT often gives a metal weak moments that the real one lacks, so this one's may not be real."]}, "run_times": {"this_property": ["r²SCAN single point with band energies, 15 runs (11 atoms, 288 k-points, spin-polarised): from 2.6 min (bands at 171 k-points) to 4.5 min (bands at 587 k-points) on 16 vCPUs (AMD EPYC), summing to 54 min.", "BoltzTraP2, band interpolation and Boltzmann transport, 4 runs (11 atoms): from 4 s (15 bands, 69 irreducible k-points) to 15 s (17 bands, 1,264 irreducible k-points) on 4 vCPUs (AMD EPYC), summing to 31 s.", "BoltzTraP2, band interpolation and Boltzmann transport (11 atoms, 17 bands, 3,523 irreducible k-points): 34 s on 32 vCPUs (AMD EPYC).", "Together these used 15 vCPU-hours."]}}